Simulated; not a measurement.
{"formula": "Co2O3", "space_group": "R-3c", "property": "spin–orbit splittings at the band edges", "method": {"name": "r²SCAN with spin–orbit coupling", "program": "dft", "known_error": "In our tests on 11 semiconductors with no atom heavier than tellurium, r²SCAN's split-off energies were typically 5% under the measured ones (in Carrier and Wei, arXiv:cond-mat/0403409), while its gaps are usually too narrow, and its spin splittings have had only one test against measurement (Sakano et al., arXiv:1205.3005)."}, "notes": ["The bands, and so the gap, were made self-consistent with spin–orbit coupling, with no atom moved.", "The crystal has an inversion, which with time reversal keeps every level twofold, so no band's spins are split.", "Coordinates of k are in the reciprocal axes of the conventional cell.", "The remaining notes are on the crystal's structure and ground state.", "In a compound of low-spin Fe, Co or Ni without moments, the gap in r²SCAN+U can be too wide as well as too narrow."], "caution": "Some of these results are doubtful; see the notes after them.", "structure": {"cell": {"a": 4.767, "c": 12.938}, "sites": [["Co", "12c", 0, 0, 0.1528], ["O", "18e", 0.3028, 0, 0.25]], "relaxed_in": "r²SCAN+U (U = 2.3 eV on Co)", "starting_structure": "a calculated one from the Open Quantum Materials Database"}, "values": {"r²SCAN_gap_without_the_coupling_eV": 1.24, "r²SCAN_gap_with_the_coupling_eV": 1.24, "valence_top_at": "Γ", "conduction_bottom_at": "near k = (0, 0.43, 0.82)", "valence_spin_splitting_meV": 0, "valence_spin_splitting_coefficient_α_eV_Å": 0, "conduction_spin_splitting_meV": 0, "conduction_spin_splitting_coefficient_α_eV_Å": 0}, "measured": ["Measured on Co2O3 (phase not stated): band gap 1.8 eV (approximate value)."], "ground_state": {"method": "r²SCAN+U", "program": "dft", "energy_above_hull_meV_per_atom": 44, "magnetic_order": "none"}, "notes_on_the_results": {"notes": ["Without the coupling, the valence edge at Γ has three levels within 250 meV. With it, the second pair of levels there lies 200 meV lower than the first, and the third 304 meV lower. The closest fit to one threefold level has a split-off energy of 128 meV. That doesn't count as a value, since without the coupling another level lies only 121 meV beyond them, and may be among those pairs.", "Without the coupling, the conduction edge isn't a threefold level that lies clear of the other bands, so it gets no split-off energy."]}, "run_times": {"this_property": ["r²SCAN single point, 2 runs (10 atoms): 5 s (100 k-points) and 8 s (448 k-points) on 4 vCPUs (AMD EPYC).", "r²SCAN single point with band energies, 2 runs (10 atoms, 100 k-points): 6 s (bands at 14 k-points) and 9 s (bands at 101 k-points) on 4 vCPUs (AMD EPYC).", "r²SCAN+SOC single point with band energies (10 atoms, 100 k-points, with a search for the band edges over many further k-points): 6 s on 16 vCPUs (AMD EPYC).", "Together these used 3.5 vCPU-minutes."]}}